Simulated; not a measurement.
{"formula": "Fe14GaGe", "space_group": "Cmmm", "property": "surface energy and work function", "of": {"face": "(0 0 1)", "terminations": ["Fe2GaGe, with 4 Fe at 2.00 Å beneath it as cut", "4 Fe, with 4 Fe at 1.99 Å and 4 Fe at 3.98 Å beneath it as cut"]}, "method": {"name": "r²SCAN on a slab", "program": "dft", "known_error": "In our r²SCAN tests on four faces of Fe and Ni, work functions were 0.25 to 1.0 eV too low, and Fe's mean surface energy matched measurement; other magnets' are untested."}, "notes": ["The slab was started in the crystal's magnetic order, and no other was tried at the face.", "The surface stress is rough: in our test on one face of a metal, it went from 0.8 to 1.9 N/m with the mesh and the thickness.", "The moments are sizes, for each element's outermost atoms, however deep those lie. Each is within a sphere whose radius is about 0.4 of its atom's shortest bond, so a change in that bond at the face changes the value by that alone.", "The slab's two sides differ, so its energy and stress are their means, and any pair of numbers is in the order of the terminations.", "The slab is bare and stoichiometric. A learned potential (PET-OMat) chose its cut and starting positions, from which r²SCAN relaxed it, with its middle held. A reconstruction may have been missed, and no other thickness was tried.", "The remaining notes are on the crystal's structure and ground state.", "r²SCAN puts the magnetic metals Cr, Fe and Co too low in energy beside many of their compounds, so one that has been made can seem unstable, most of all where that element is among its competing phases.", "r²SCAN can give a metal moments that are too large, or that the real one lacks, and can choose the wrong order."], "values": {"mean_surface_energy_J_per_m2": 1.96, "work_function_eV": [4.49, 4.75], "mean_tensile_surface_stress_averaged_over_directions_N_per_m": 2.0, "outer_atoms_move_out_from_slab_middle_A": [{"Fe": -0.02, "Ga": -0.01, "Ge": -0.02}, {"Fe": -0.03}], "moment_within_spheres_of_topmost_atoms_μB": [{"Fe": 2.74}, {"Fe": 2.96}], "their_moment_within_spheres_in_the_crystal_μB": [{"Fe": 2.56}, {"Fe": 2.75}]}, "structure": {"cell": {"a": 5.994, "b": 8.007, "c": 7.979}, "sites": [["Fe", "2a", 0, 0, 0], ["Fe", "2b", 0.5, 0, 0], ["Fe", "4e", 0.25, 0.25, 0], ["Fe", "4f", 0.25, 0.25, 0.5], ["Fe", "8n", 0, 0.2503, 0.2537], ["Fe", "8o", 0.2498, 0, 0.2452], ["Ga", "2c", 0.5, 0, 0.5], ["Ge", "2d", 0, 0, 0.5]], "relaxed_in": "r²SCAN", "starting_structure": "a calculated one from the Alexandria database", "slab": {"atoms": 32, "thickness_A": 16.0, "surface_cell": {"a": 5.0, "b": 5.0, "gamma": 106.4}}}, "ground_state": {"method": "r²SCAN", "program": "dft", "energy_above_hull_meV_per_atom": 28, "magnetic_order": "ferromagnetic"}, "notes_on_the_results": {"notes": ["The cut breaks 33.3 Fe–Fe (2.47 to 2.85 Å), 16.7 Fe–Ga (2.53 to 2.80 Å) and 16.7 Fe–Ge (2.52 to 2.81 Å) bonds per nm², for the two new faces together."]}, "run_times": {"this_property": ["The learned potential PET-OMat, first guess at the structure, which DFT may not use (16 atoms): 8 s on 4 vCPUs (AMD EPYC).", "The learned potential PET-OMat, screening and relaxations of candidate slabs, 3 runs (at most 96 atoms): from 44 s (1 face) to 1.8 min (12 faces) on 16 vCPUs, summing to 3.3 min.", "r²SCAN relaxation in a fixed cell, 4 runs (spin-polarised, cell with vacuum): from 1.8 min (32 atoms, 64 k-points, 5 steps) to 5.9 min (48 atoms, 40 k-points, 6 steps) on 16 vCPUs (AMD EPYC), summing to 16 min.", "r²SCAN single point, 7 runs (spin-polarised): from 46 s (16 atoms, 1,089 k-points) to 5.5 min (48 atoms, 66 k-points, cell with vacuum) on 16 vCPUs, summing to 23 min.", "Together these used 11 vCPU-hours.", "These runs were for 4 cuts of its faces together."]}}